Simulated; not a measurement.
{"formula": "Cu3AsS4", "space_group": "Pmn2_1", "property": "point defect", "of": {"defect": "Si on As's site"}, "method": {"name": "r²SCAN supercell at one k-point, searched from several starting structures in PBEsol, corrected for its size, and set against HSE06's band edges", "program": "VASP 6.6.1, with our DFT code for the band edges and the permittivity, and pydefect 0.10.1 for the correction", "known_error": "Twenty-four acceptors' levels were 0.26 eV from measured ones on average, and mostly too deep; formation energies were 0.5 eV off for Schottky and Frenkel pairs, nearly all in halides, and a like calculation of neutral oxygen vacancies was 0.8 eV off."}, "notes": ["Only the nearest neighbours are listed, so longer bonds may be left out.", "The remaining notes are on the crystal's structure and ground state.", "r²SCAN puts Cu's and Ag's filled d levels too high, so such a compound's gap is typically 0.6 to 1.1 eV too narrow, and can close."], "caution": "Some of these results are doubtful; see the notes after them.", "structure": {"cell": {"a": 7.373, "b": 6.407, "c": 6.127}, "sites": [["Cu", "2a", 0, 0.1595, 0], ["Cu", "4b", 0.2494, 0.3285, 0.5047], ["As", "2a", 0, 0.83, 0.498], ["S", "2a", 0, 0.1575, 0.3719], ["S", "2a", 0, 0.8268, 0.8646], ["S", "4b", 0.2489, 0.6626, 0.3747]], "relaxed_in": "r²SCAN", "starting_structure": "a measured one from the Crystallography Open Database"}, "values": {"host_band_gap_eV": 0.94, "stable_charges": [0, -1], "further_charges_may_be_stable": true, "transition_levels": [{"charges": "0/-1", "above_valence_band_eV": null, "below_conduction_band_eV": null}], "formation_energy_with_fermi_level_at_valence_band_top_eV": {"0": null, "-1": 0.29}, "formation_energy_with_fermi_level_in_mid_gap_eV": -0.18, "growth_for_these_energies": {"favours_the_defect": "most", "chemical_potentials_from_elements_at_0_K_eV": {"Si": -2.53, "As": -0.7}, "in_equilibrium_with": ["the phases into which the crystal would decompose, in its place", "solid Cu₃SiS₄ from Alexandria"]}}, "ground_state": {"method": "r²SCAN", "program": "our DFT code", "energy_above_hull_meV_per_atom": 24, "magnetic_order": "none"}, "notes_on_the_results": {"notes": ["Charges from +1 to −1 were calculated, in a supercell of 64 atoms whose images lie 11.5 Å apart. There, at one mean-value k-point, away from Γ, VASP relaxed six defect structures with PBEsol, and then, with r²SCAN, the best at each charge that the defect held. A relaxation stops, often at its first step in the second functional, once it is predicted to gain under 4 meV more in the first or 8 meV in the second, and that gain is counted. One that runs out of steps may have up to 50 meV left. The size correction (after Kumagai and Oba) uses a static permittivity of 13.2 to 14.4 by axis, from our DFT code's perturbation theory with r²SCAN. That functional gives this crystal a direct gap of only 0.16 eV, so the permittivity is a rough one, from a coarse k-mesh that avoids the points of high symmetry.", "Aligned by the mean electrostatic potential, HSE06's valence-band top lies 0.61 eV below r²SCAN's, and its conduction-band bottom 0.15 eV above r²SCAN's, whose gap is 0.18 eV with the supercell's settings. Unless it is said below, a deep level stays put while those edges move, so its depth changes by that edge's shift.", "The level (0/−1) isn't settled: at a charge of 0, not every starting structure settled in the search for a distortion that traps its hole. It isn't known whether the defect can turn positive.", "At a charge of −1, it has 4 S at 2.15 Å, where As had 4 S at 2.25 Å.", "These energies put the crystal 24 meV per atom above its competing phases of other formulas, which is within the functional's error, so it is taken as level with them, which narrows the chemical potentials' range or fixes them.", "These further numbers aren't settled. With a calculated band mass of 0.59 free-electron masses, a hydrogen-like model would bind the hole at a charge of 0 by roughly 0.043 eV.", "These numbers aren't settled, and are only for information. With the Fermi level at the valence-band top, the formation energy came out at 0.25 eV or less at a charge of 0. A bound isn't a run's energy, but that of the next charge with a weakly bound carrier added.", "With the Fermi level less than 0.65 eV below the conduction-band bottom its energy is below zero, so it would form until it had pushed the Fermi level back.", "Another form of this crystal is 2 meV per atom lower, so this one may be unstable to a distortion that this supercell can't hold."]}, "run_times": {"this_property": ["Our DFT code, r²SCAN single point (16 atoms, 36 k-points): 14 s on 4 vCPUs (AMD EPYC).", "Our DFT code, HSE06 single point with band energies, 2 runs (16 atoms, 54 k-points): 2.5 min (bands at 2 k-points) and 2.8 min (bands at 4 k-points) on 16 vCPUs (AMD EPYC).", "Our DFT code, HSE06 single point (16 atoms, 54 k-points): 87 s on 16 vCPUs (AMD EPYC).", "Our DFT code, r²SCAN single point with band energies (16 atoms, 64 k-points, bands at 4 k-points): 14 s on 4 vCPUs (AMD EPYC).", "Our DFT code, r²SCAN DFPT permittivity and Born charges with their ground state (16 atoms, 36 k-points): 4.2 min on 16 vCPUs (AMD EPYC).", "Our DFT code, r²SCAN DFPT Γ-point phonons with their ground state (16 atoms, 36 k-points): 45 min on 16 vCPUs (AMD EPYC).", "pydefect, finite-size charge corrections, 5 runs: 2 to 3 s each on 4 vCPUs (AMD EPYC), summing to 14 s.", "Its runs, timed or not, include those on the perfect crystal, and any on an element, but not those behind its hull of competing phases."]}}